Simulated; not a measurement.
{"formula": "Sr5Co2N4", "space_group": "P4/ncc", "property": "magnetic ground state among collinear orders", "method": {"name": "r²SCAN", "program": "dft", "known_error": "On insulators without a U in our tests, it told rightly whether a magnet has a net moment or is an antiferromagnet in 124 of 135, missed measured ordered moments by 0.4 μB on average, and gave an order to 9 of 22 that really have none. Its competing phases and elements may have used one too. Put on one zero, their energies agreed within 0.13 meV per atom in nine of ten, but about one magnetic run in fifty ended in another state."}, "notes": ["The moments are spins alone, and a site's is that within a sphere whose radius is about 0.4 of its atom's shortest bond."], "caution": "Some of these results are doubtful; see the notes after them.", "structure": {"origin_choice": 2, "cell": {"a": 8.659, "c": 12.354}, "sites": [["Sr", "4c", 0.25, 0.25, 0.1542], ["Sr", "16g", 0.0765, 0.6324, 0.0987], ["Co", "8f", 0.0908, 0.9092, 0.25], ["N", "16g", 0.0479, 0.6415, 0.8873]], "relaxed_in": "r²SCAN", "starting_structure": "a measured one from the Crystallography Open Database"}, "values": {"magnetic_order": "antiferromagnetic", "kind_of_order_is_decided_in_this_method": true, "net_moment_μB_per_formula_unit": 0.0, "site_moments_μB": {"Co": [1.6, -1.6], "N": [0.14, -0.14]}, "list_of_orders": [{"order": "the ground state's order (spins opposed in none of the Co–Co pairs at 3.90 Å, all at 4.61 Å and all at 6.57 Å)", "energy_meV_per_magnetic_atom": -8.0}, {"order": "spins opposed in none of the Co–Co pairs at 3.90 Å, all at 4.61 Å and half at 6.57 Å", "energy_meV_per_magnetic_atom": -7.9}, {"order": "spins opposed in none of the Co–Co pairs at 3.90 Å, all at 4.61 Å and none at 6.57 Å", "energy_meV_per_magnetic_atom": -7.8}, {"order": "spins opposed in 1/4 of the Co–Co pairs at 3.90 Å, 3/4 at 4.61 Å and 3/4 at 6.57 Å", "energy_meV_per_magnetic_atom": -5.5}, {"order": "spins opposed in all of the Co–Co pairs at 3.90 Å, half at 4.61 Å and all at 6.57 Å", "energy_meV_per_magnetic_atom": -2.5}, {"order": "parallel spins", "energy_meV_per_magnetic_atom": 0}]}, "ground_state": {"method": "r²SCAN", "program": "dft", "energy_above_hull_meV_per_atom": 0}, "notes_on_the_results": {"notes": ["By their coarse meshes of k-points, the list's energies can be several meV off.", "Spins are parallel out to 3.90 Å, and opposed in all of the Co–Co pairs at 4.61 Å and in none at 6.51 Å. The spins form (100) layers 1.6 to 2.8 Å apart, two up and two down.", "This is the lowest state found from 33 collinear starts. The list's distances and energies, per Co, are from rougher runs with fewer k-points, on the structure relaxed from parallel spins. With the full k-points, and relaxed only where that promised a gain, this state lies 8.0 meV per Co below parallel spins. Relaxing this order promised next to no gain, so its structure is the one to which the parallel start relaxed. The list leaves out further states, from −5.4 up.", "Without a U, the gap in r²SCAN of a compound with moments on an open d shell can be several times too narrow."]}}